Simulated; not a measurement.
{"formula": "CsCaPuBr6", "space_group": "P-31c", "property": "a calculation that gave no result", "of": {"calculation": "the phonons' Boltzmann equation", "settings": {"functional": "r2SCAN", "temperature": 300, "grain": 100}}, "method": {"name": "the phonons' Boltzmann equation, for the crystal as relaxed in r²SCAN+rVV10", "program": "dft"}, "notes": ["The remaining notes are on the crystal's structure and ground state.", "A partly filled 5f shell has several states in r²SCAN, and a calculation can end in one that is up to 0.1 eV per atom above the lowest, with another gap and another ranking of the magnetic orders.", "r²SCAN puts the filled 5f levels of plutonium too high and the empty ones too low, so the real gap may be much wider than r²SCAN's, as it was by 1.5 to 2 eV in our tests of three dioxides.", "With spin–orbit coupling a gap in r²SCAN+rVV10 is usually too narrow, so it needn't be nearer the real one than the gap without.", "r²SCAN+rVV10 can choose the wrong magnetic order, or give one to a crystal that really has none."], "caution": "The crystal's structure or ground state is in some doubt; see the notes after the results.", "structure": {"cell": {"a": 7.544, "c": 14.911}, "sites": [["Cs", "2b", 0, 0, 0], ["Ca", "2c", "1/3", "2/3", 0.25], ["Pu", "2d", "2/3", "1/3", 0.25], ["Br", "12i", 0.0007, 0.3851, 0.6376]], "relaxed_in": "r²SCAN+rVV10", "starting_structure": "a calculated one from the Alexandria database"}, "ground_state": {"method": "r²SCAN+rVV10", "program": "dft", "energy_above_hull_meV_per_atom": 47, "magnetic_order": "ferromagnetic", "kind_of_order_is_decided_in_this_method": false}, "notes_on_the_results": {"notes": ["The conductivity isn't settled, since in 1 of the first 2 pairs of displaced supercells the electrons settled with other magnetic moments than the crystal's at rest.", "The remaining notes are on the crystal's structure and ground state.", "The ground state's moments on plutonium are the spins alone, without the orbital moments that spin–orbit coupling brings. The real moments on plutonium, and their order, may be quite different, or they may vanish.", "The magnetic order is undecided, since the lowest states are too close to rank with confidence.", "A distortion to a lower symmetry strains the crystal by up to 0.7% and shifts atoms by up to 0.04 Å, which is averaged out in the structure that is given."]}, "run_times": {"this_calculation": ["Drawing of randomly displaced supercells: 2 s on 4 vCPUs (AMD EPYC).", "r²SCAN+rVV10 single point, with its SCF unconverged, 4 runs (spin-polarised): from 47 min (108 atoms, 2 k-points) to 2.4 h (180 atoms, 1 k-point) on 16 vCPUs (Intel Xeon), summing to 5.7 h.", "r²SCAN+rVV10 single point, unfinished, 3 runs (spin-polarised): from 5.0 h (180 atoms, 1 k-point) to 5.0 h (108 atoms, 2 k-points) on 32 vCPUs (Intel Xeon), summing to 15 h.", "r²SCAN+rVV10 single point (108 atoms, 2 k-points, spin-polarised): 2.5 h on 32 vCPUs (Intel Xeon).", "Together these used 653 vCPU-hours."]}}